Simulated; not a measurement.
{"formula": "Hf6IrAl2", "space_group": "P-62m", "property": "optical response and colour of a metal", "method": {"name": "r²SCAN", "program": "dft", "known_error": "In our tests on 21 metals, its reflectance near 633 nm missed the measured one by 4 percentage points in the median, but by 19 to 28 in copper, TiN and AuAl₂, and in an earlier test by 38 in VN."}, "notes": ["The spectrum is that of independent particles, without local fields or spin–orbit coupling. The free electrons' damping isn't calculated, but taken as 0.1 eV. The transitions between bands are smeared by 0.1 eV, and their lifetimes, which would smooth peaks and dips, are left out.", "A reflectance is a flat surface's at normal incidence, and the colour is that of its mirror reflection in daylight. They and ε are means over polarisations. The film is free-standing and has that mean ε, and the sunlight is AM1.5G. The sphere is far smaller than the wavelength, and a value for a range is a mean over photon energy.", "The lowest plasmon is taken as the first energy at which ε₁ rises through zero with an ε₂ under 2, or under 5 if that zero is sharp. The strongest peak of energy loss can lie far higher. Over 8 eV ε₁ often grazes zero, so the plasmon can be many eV wide, and another zero could have counted. Its energy hasn't been tested against measurement."], "values": {"unscreened_plasma_energy_of_free_electrons_eV": 3.76, "least_unscreened_plasma_energy_over_polarisations_eV": 2.19, "polarisation_of_plasmon_and_onset": "along c", "lowest_plasmon_eV": 16.4, "interband_onset_eV": null, "reflectance_percent": {"450 nm": 48, "550 nm": 49, "633 nm": 49, "650 nm": 50}, "permittivity_at_633_nm": {"ε1": 4.4, "ε2": 17}, "interband_ε2": {"0.5 eV": 55, "0.75 eV": 33, "1 eV": 22, "1.25 eV": 22, "1.5 eV": 20, "2 eV": 17, "3 eV": 16, "5 eV": 11}, "colour_CIELAB": {"L*": 75, "a*": -1, "b*": 0, "C*": 1}, "sunlight_absorbed_by_an_opaque_piece_percent": 45, "daylight_through_a_10_nm_film_percent": 25, "width_of_hyperbolic_range_eV": 0.0, "absorption_of_a_small_sphere_in_water_um2_per_um3": {"400 to 700 nm": 14, "700 to 1350 nm": 5.5}, "mean_interband_ε2_from_800_to_2500_nm": 28}, "structure": {"cell": {"a": 7.918, "c": 3.325}, "sites": [["Hf", "3f", 0.3973, 0, 0], ["Hf", "3g", 0.7373, 0, 0.5], ["Ir", "1a", 0, 0, 0], ["Al", "2d", "1/3", "2/3", 0.5]], "relaxed_in": "r²SCAN", "starting_structure": "a calculated one from the Alexandria database"}, "ground_state": {"method": "r²SCAN", "program": "dft", "energy_above_hull_meV_per_atom": 12, "magnetic_order": "none"}, "notes_on_the_results": {"notes": ["The free electrons' plasma energy is 3.76 eV (2.2 across c and 5.7 along c). The plasmon is given for light polarised along c, where the crystal conducts best. That polarisation's ε₁ first rises through zero at 2.04 eV, but with an ε₂ of 12 that is too damped to count as a plasmon. The lowest zero that is sharp, or has little loss, is the plasmon at 16.40 eV.", "For light polarised along c, the ε₂ of the transitions between bands is already over 1 at 0.3 eV, the lowest energy that is looked at, so no onset is given. A clear window, in which it stays under 1 just above the plasmon, is looked for only where the plasmon lies under 5 eV.", "At 633 nm, by axis, ε is 7.3 + 20i across c and −1.6 + 12i along c.", "The absorption of a small sphere of it in water has no strong, clear peak between 0.5 and 5 eV, but rises to 46 μm² per μm³ by 5 eV. The sphere's plasmon needs ε₁ near −3.5 and a small ε₂.", "From 0.38 eV to 2.03 eV, ε₁ is negative for one polarisation and positive for another, and that is the widest of several such stretches. But to count as hyperbolic it has to be larger in size than ε₂ in both, and no such range is 0.05 eV wide. Within that stretch it comes nearest at 1.08 eV, where ε is 11 + 25i across c and −23 + 21i along c."]}, "run_times": {"this_property": ["r²SCAN single point with independent-particle optics (9 atoms, 468 k-points, 181 bands, k·p interpolation between the k-points): 2.5 min on 4 vCPUs (AMD EPYC)."]}}